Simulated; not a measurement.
{"formula": "FeCo2Ir", "space_group": "P4/mmm", "property": "optical response and colour of a metal", "method": {"name": "r²SCAN", "program": "dft", "known_error": "In our tests on 21 metals, its reflectance near 633 nm missed the measured one by 4 percentage points in the median, but by 19 to 28 in copper, TiN and AuAl₂, and in an earlier test by 38 in VN."}, "notes": ["The spectrum is that of independent particles, without local fields or spin–orbit coupling. The free electrons' damping isn't calculated, but taken as 0.1 eV. The transitions between bands are smeared by 0.1 eV, and their lifetimes, which would smooth peaks and dips, are left out.", "A reflectance is a flat surface's at normal incidence, and the colour is that of its mirror reflection in daylight. They and ε are means over polarisations. The film is free-standing and has that mean ε, and the sunlight is AM1.5G. The sphere is far smaller than the wavelength, and a value for a range is a mean over photon energy. The dip is the lowest clear local minimum from 390 to 750 nm, and its place is only rough.", "These are the figures of the magnetic order that is given, and can change much with that order. The plasma energy and colour can be far off if the moments are false.", "The lowest plasmon is taken as the first energy at which ε₁ rises through zero with an ε₂ under 2, or under 5 if that zero is sharp.", "The remaining notes are on the crystal's structure and ground state.", "r²SCAN puts the magnetic metals Cr, Fe and Co too low in energy beside many of their compounds, so one that has been made can seem unstable, most of all where that element is among its competing phases.", "The magnetic orders were compared without spin–orbit coupling, which is strong on Ir, and can change which is lowest.", "r²SCAN can give a metal moments that are too large, or that the real one lacks, and can choose the wrong order."], "caution": "The crystal's structure or ground state is in some doubt; see the notes after the results.", "structure": {"cell": {"a": 4.12, "c": 2.918}, "sites": [["Fe", "1a", 0, 0, 0], ["Co", "2e", 0, 0.5, 0.5], ["Ir", "1c", 0.5, 0.5, 0]], "relaxed_in": "r²SCAN", "starting_structure": "a calculated one from the Alexandria database"}, "values": {"unscreened_plasma_energy_of_free_electrons_eV": 6.26, "least_unscreened_plasma_energy_over_polarisations_eV": 5.94, "polarisation_of_plasmon_and_onset": "none, as they are those of the mean ε", "lowest_plasmon_eV": null, "interband_onset_eV": null, "reflectance_percent": {"450 nm": 56, "550 nm": 53, "633 nm": 59, "650 nm": 59}, "permittivity_at_633_nm": {"ε1": -3.9, "ε2": 22}, "dip_in_reflectance": {"wavelength_nm": 500, "reflectance_percent": 51}, "interband_ε2": {"0.5 eV": 59, "0.75 eV": 39, "1 eV": 28, "1.25 eV": 22, "1.5 eV": 23, "2 eV": 21, "3 eV": 22, "5 eV": 6.6}, "plasmonic_quality_−ε1/ε2_at_633_nm": 0.18, "colour_CIELAB": {"L*": 79, "a*": 5, "b*": -1, "C*": 5}, "sunlight_absorbed_by_an_opaque_piece_percent": 36, "daylight_through_a_10_nm_film_percent": 23, "width_of_hyperbolic_range_eV": 0.0, "absorption_of_a_small_sphere_in_water_um2_per_um3": {"400 to 700 nm": 12, "700 to 1350 nm": 5.0}, "mean_interband_ε2_from_800_to_2500_nm": 32}, "ground_state": {"method": "r²SCAN", "program": "dft", "energy_above_hull_meV_per_atom": 40, "magnetic_order": "ferromagnetic"}, "notes_on_the_results": {"notes": ["The free electrons' plasma energy is 6.26 eV (6.4 across c and 5.9 along c). The mean ε₁ first rises through zero at 2.30 eV, but with an ε₂ of 19 that is too damped to count as a plasmon. The mean ε has no plasmon up to 24 eV.", "The mean ε₂ of the transitions between bands is already over 1 at 0.3 eV, the lowest energy that is looked at, so no onset is given.", "At 633 nm, depending on the polarisation, it reflects 60% across c and 56% along c, a contrast of 4 points.", "The absorption of a small sphere of it in water has no strong, clear peak between 0.5 and 5 eV, but rises to 80 μm² per μm³ by 5 eV. The sphere's plasmon needs ε₁ near −3.5 and a small ε₂.", "From 7.33 eV to 7.80 eV, ε₁ is negative for one polarisation and positive for another, and that is the widest of several such stretches. But to count as hyperbolic it has to be larger in size than ε₂ in both, and no such range is 0.05 eV wide. Within that stretch it comes nearest at 7.39 eV, where ε is 0.25 + 3.3i across c and −0.31 + 3.9i along c.", "The remaining notes are on the crystal's structure and ground state.", "The crystal's relaxation moved far from the starting structure.", "The crystal's relaxation began in space group Cmmm with 4 atoms in the primitive cell, and ended within 0.03 Å of the higher symmetry of space group P4/mmm."]}, "run_times": {"this_property": ["r²SCAN single point with independent-particle optics (4 atoms, 4,096 k-points, 77 bands, k·p interpolation between the k-points, spin-polarised): 1.7 min on 16 vCPUs (Intel Xeon)."]}}